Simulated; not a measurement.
{"formula": "Mg2Ag7In2", "space_group": "Imm2", "property": "Bader charges", "method": {"name": "r²SCAN, with Bader's analysis of the density", "program": "our DFT code", "known_error": "In our tests on over 100 crystals, our DFT code's and VASP's mean charges of an element differed by 0.01 e in the median, and by about 0.3 e at most, in perchlorates, where our DFT code's match a calculation with all the electrons."}, "notes": ["Sites are numbered by element in the order of the structure's list, and are given only where an element's atoms differ by 0.05 e or more.", "A Bader charge is not an oxidation state: in a salt it's usually smaller, and in an alloy it also counts how the atoms share the space.", "Our own script averages the atoms' charges, and gives any maximum of the density on a bond between two like atoms of a non-metal or metalloid to those atoms.", "Electrons between the atoms, as in an electride, count as an atom's unless the density has a maximum there."], "caution": "The crystal's structure or ground state is in some doubt; see the notes after the results.", "values": {"mean_charges_e": {"Mg": 1.57, "Ag": -0.46, "In": 0.05}, "charges_of_unlike_sites_e": {"Ag1": -0.49, "Ag2": -0.55, "Ag3": -0.32, "Ag4": -0.51}, "mean_basin_volumes_Å3": {"Mg": 6.3, "Ag": 21.9, "In": 22.0}}, "structure": {"cell": {"a": 4.601, "b": 11.737, "c": 7.771}, "sites": [["Mg", "2a", 0, 0, 0], ["Mg", "2b", 0, 0.5, 0.0902], ["Ag", "2a", 0, 0, 0.3695], ["Ag", "4d", 0, 0.1302, 0.684], ["Ag", "4d", 0, 0.3775, 0.7533], ["Ag", "4d", 0, 0.3533, 0.3985], ["In", "4d", 0, 0.2421, 0.0687]], "relaxed_in": "r²SCAN", "starting_structure": "a calculated one from the Alexandria database"}, "ground_state": {"method": "r²SCAN", "program": "our DFT code", "energy_above_hull_meV_per_atom": 57, "magnetic_order": "none"}, "notes_on_the_results": {"notes": ["The remaining notes are on the crystal's structure and ground state.", "The crystal's relaxation moved far from the starting structure."]}, "run_times": {"this_property": ["Our DFT code, r²SCAN single point with Bader charges (11 atoms, 540 k-points): 30 s on 16 vCPUs (Intel Xeon)."]}}